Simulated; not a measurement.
{"formula": "Na2PbPuS4", "space_group": "P2/m", "property": "magnetic ground state among collinear orders", "method": {"name": "r²SCAN", "program": "dft", "known_error": "On compounds of Ce, Yb and the actinides in our tests, it told rightly whether a magnet has a net moment or is an antiferromagnet in 29 of 41, and gave moments to 30 of 43 that have no magnetic order."}, "notes": ["The moments are spins alone, and a site's is that within a sphere whose radius is about 0.4 of its atom's shortest bond.", "A label such as S1 counts that element's sites, in the structure's order.", "The values with spin–orbit coupling rest on a further run, with no atom moved and the spins started along c. All the others leave it out. A small change in an actinide's spin doesn't show that the coupling matters little.", "A partly filled 5f shell has several states in r²SCAN, and a calculation can end in one that is up to 0.1 eV per atom above the lowest, with another gap and another ranking of the magnetic orders.", "The moments on plutonium are the spins alone, without the orbital moment, which opposes the spin and is usually as large or larger. The real moments on plutonium, and their order, may be quite different, or they may vanish. With five 5f electrons plutonium's real moment is about 1 μB at most, and with six it is zero, so a larger spin here doesn't mean a larger real moment.", "r²SCAN puts the filled 5f levels of plutonium too high and the empty ones too low, so the real gap may be much wider than r²SCAN's."], "caution": "Some of these results are doubtful; see the notes after them.", "values": {"magnetic_order": "antiferromagnetic", "kind_of_order_is_decided_in_this_method": true, "net_moment_μB_per_formula_unit": 0.0, "site_moments_μB": {"Pu": [4.1, -4.1], "S1": [0.08, -0.08], "S2": [0.07, -0.07]}, "with_spin_orbit": {"sizes_of_spin_moments_μB": {"Pu": 3.88}}, "without_it_on_the_same_k_points": {"sizes_of_spin_moments_μB": {"Pu": 4.1}}, "list_of_orders": [{"order": "the ground state's order (spins opposed in none of the Pu–Pu pairs at 4.10 Å, none at 6.97 Å and all at 7.19 Å)", "energy_meV_per_magnetic_atom": -1.2}, {"order": "spins opposed in none of the Pu–Pu pairs at 4.10 Å, all at 6.97 Å and all at 7.19 Å", "energy_meV_per_magnetic_atom": -0.4}, {"order": "spins opposed in all of the Pu–Pu pairs at 4.10 Å, none at 6.97 Å and all at 7.19 Å", "energy_meV_per_magnetic_atom": -0.2}, {"order": "parallel spins", "energy_meV_per_magnetic_atom": 0}]}, "structure": {"cell": {"a": 6.971, "b": 4.098, "c": 7.187, "beta": 109.56}, "sites": [["Na", "1a", 0, 0, 0], ["Na", "1f", 0, 0.5, 0.5], ["Pb", "1e", 0.5, 0.5, 0], ["Pu", "1g", 0.5, 0, 0.5], ["S", "2m", 0.266, 0, 0.7272], ["S", "2n", 0.2714, 0.5, 0.2752]], "relaxed_in": "r²SCAN", "starting_structure": "a calculated one from the Alexandria database"}, "ground_state": {"method": "r²SCAN", "program": "dft", "energy_above_hull_meV_per_atom": 20}, "notes_on_the_results": {"notes": ["By their coarse meshes of k-points, the list's energies can be several meV off.", "Spins are parallel out to 6.97 Å, and opposed in all of the Pu–Pu pairs at 7.19 Å and in none at 8.09 Å. The spins form alternating (001) layers, 6.8 Å apart.", "This is the lowest state found from eight collinear starts. The list's distances and energies, per Pu, are from rougher runs with fewer k-points, on the structure relaxed from parallel spins. With the full k-points, and relaxed only where that promised a gain, this state lies 1.1 meV per Pu below parallel spins. Relaxing this order promised next to no gain, so its structure is the one to which the parallel start relaxed. The list leaves out further states, from +0.2 up."]}}